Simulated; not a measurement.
{"formula": "Hf4CN3", "space_group": "Pm-3m", "property": "Raman spectrum", "method": {"name": "harmonic modes at Γ, from force constants by perturbation theory in r²SCAN", "program": "The DFT code, with our own scripts for the modes and their symmetries", "known_error": "In our tests on 8 metals, half of 23 measured Raman lines were met within 2.1%, but three were 13 to 15% off."}, "notes": ["The k-points can move a metal's low modes far: in our tests a denser mesh raised one by half in one metal, and made a large imaginary one real in another.", "The values leave out spin–orbit coupling."], "structure": {"cell": {"a": 4.554}, "sites": [["Hf", "1a", 0, 0, 0], ["Hf", "3c", 0, 0.5, 0.5], ["C", "1b", 0.5, 0.5, 0.5], ["N", "3d", 0.5, 0, 0]], "relaxed_in": "r²SCAN", "starting_structure": "a calculated one from the Alexandria database"}, "values": {"lines_allowed_by_symmetry": 0, "strongest_line_cm-1": null, "strongest_line_percent_of_area": null, "strongest_line_efficiency_1e-9_per_cm_per_sr": 0, "total_efficiency_1e-9_per_cm_per_sr": 0, "lines": [], "optical_modes_by_where_symmetry_allows_them": {"infrared": "5T1u", "neither Raman nor infrared": "2T2u"}}, "ground_state": {"method": "r²SCAN", "program": "dft", "energy_above_hull_meV_per_atom": 13, "magnetic_order": "none"}, "notes_on_the_results": {"notes": ["There is no first-order Raman line. Weaker scattering by pairs of phonons isn't calculated.", "A separate calculation of its harmonic spectrum, by frozen waves, found no imaginary mode at its own wavevectors."]}, "run_times": {"this_property": ["r²SCAN DFPT Γ-point phonons with their ground state (8 atoms, 11×11×11 k-mesh): 8.6 min on 16 vCPUs (Intel Xeon)."]}}